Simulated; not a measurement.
{"formula": "LaInTeO6", "space_group": "P-31c", "property": "band gap under pressure", "method": {"name": "r²SCAN, from cells of slightly less and more volume with the shape and atoms relaxed, at 0 K", "program": "dft", "known_error": "In our tests of r²SCAN on nine mostly stiff crystals without moments, the gap's dE/d ln V was on average 1.0 eV from the measured one and its dE/dP 7 meV per GPa, though a soft crystal's error per GPa can be many times that."}, "notes": ["The slopes leave out spin–orbit coupling, which can change them.", "The remaining notes are on the crystal's structure and ground state.", "The gap in r²SCAN is typically 20 to 30% too narrow, by our tests."], "structure": {"cell": {"a": 5.41, "c": 10.24}, "sites": [["La", "2b", 0, 0, 0], ["In", "2c", "1/3", "2/3", 0.25], ["Te", "2d", "2/3", "1/3", 0.25], ["O", "12i", 0.0322, 0.381, 0.6424]], "relaxed_in": "r²SCAN", "starting_structure": "a calculated one from the Alexandria database"}, "values": {"gap_slope_with_pressure_meV_per_GPa": 43.2, "gap_slope_with_log_volume_eV": -5.49, "least_direct_gap_slope_with_log_volume_eV": -5.53, "hydrostatic_bulk_modulus_GPa": 127}, "ground_state": {"method": "r²SCAN", "program": "dft", "energy_above_hull_meV_per_atom": 11, "band_gap_eV": 3.67, "band_gap_with_spin_orbit_eV": 3.68, "magnetic_order": "none"}, "notes_on_the_results": {"notes": ["With 2% less and more volume (steps of 0.02 in ln V), and the shape and atoms relaxed, the pressure changes by +2.65 and −2.44 GPa, which is a bulk modulus of 127 GPa. Each 1% of volume changes a by 0.20% and c by 0.61%.", "The r²SCAN gap changes by +110 meV when squeezed and by −110 meV when stretched, so dE/d ln V is −5.49 eV and dE/dP is 43.2 meV per GPa.", "The least direct gap changes by +110 meV when squeezed and by −111 meV when stretched, so its dE/d ln V is −5.53 eV and its dE/dP is 43.5 meV per GPa."]}, "run_times": {"this_property": ["r²SCAN relaxation in a fixed cell, 5 runs (18 atoms, 196 k-points): from 8 s (2 steps) to 15 s (4 steps) on 16 vCPUs (AMD EPYC), summing to 60 s.", "r²SCAN single point with band energies, 3 runs (18 atoms, 48 k-points, bands at 32 k-points): 16 to 20 s each on 4 vCPUs (AMD EPYC), summing to 54 s.", "Together these used 20 vCPU-minutes."]}}